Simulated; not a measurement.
{"formula": "NaH3Se2O6", "space_group": "P2_1/c", "property": "relaxed structure and ground state", "method": {"name": "r²SCAN0", "program": "dft", "in_general": "The crystal is relaxed with density functional theory in a plane-wave PAW code, using r²SCAN0, a hybrid of r²SCAN with a quarter of exact exchange, with spin. DFT starts from a learned potential's guess (PET-MAD or PET-OMat) where that lies near the starting structure, and from the starting structure too where the guess goes far. A few collinear magnetic orders are tried wherever a moment survives, and the relaxation keeps the starting symmetry unless such an order lowers it. All this is at 0 K, for perfectly ordered crystals, without zero-point energy, spin–orbit coupling, a Hubbard U or long-range dispersion forces. Here r²SCAN relaxes each crystal first and searches its magnetic orders. r²SCAN0 then relaxes it again on a coarser k-mesh, and its energy is corrected to the usual mesh by the change that r²SCAN shows between the two. In HSE06, where we tested it, that leaves an error of about 2 meV per atom in an insulator, and up to 20 in a metal. Where both functionals give a crystal no moments and a gap of over 0.15 eV, and r²SCAN shows that the coarser mesh displaces its structure, that is corrected in the same way.", "caveats": ["In the real crystal, each H lies in one of two places at random. Here a third of them lie midway between those places, and the rest in one of them."]}, "structure": {"cell": {"a": 5.783, "b": 4.858, "c": 11.497, "beta": 118.16}, "sites": [["Na", "2a", 0, 0, 0], ["H", "2b", 0.5, 0, 0], ["H", "4e", 0.2782, 0.0422, 0.6637], ["Se", "4e", 0.3287, 0.6232, 0.8321], ["O", "4e", 0.1522, 0.7094, 0.1935], ["O", "4e", 0.3307, 0.6699, 0.4505], ["O", "4e", 0.3534, 0.2075, 0.6403]], "relaxed_in": "r²SCAN0", "starting_structure": "a calculated one from the Materials Cloud three-dimensional crystals database, as copied in the data set Massive Atomic Diversity", "before_relaxation": {"space_group": "P2_1/c", "cell": {"a": 5.742, "b": 4.739, "c": 11.572, "beta": 118.09}, "sites": [["Na", "2a", 0, 0, 0], ["H", "2b", 0.5, 0, 0], ["H", "4e", 0.2693, 0.029, 0.672], ["Se", "4e", 0.331, 0.6072, 0.8315], ["O", "4e", 0.1386, 0.7033, 0.1956], ["O", "4e", 0.3416, 0.6914, 0.4582], ["O", "4e", 0.3522, 0.2077, 0.6484]]}}, "values": {"volume_Å3_per_atom": 11.87, "density_g_per_cm3": 3.26, "formation_energy_eV_per_atom": -1.062, "band_gap_eV": 7.01, "least_direct_gap_eV": 7.17, "magnetic_order": "none"}, "notes_on_the_results": {"notes": ["Relaxed NaH₃Se₂O₆: space group P2_1/c, 24 atoms in the primitive cell, 11.87 Å³ per atom, 3.26 g/cm³", "Neighbours: Na has 6 O (2 at 2.38, 2 at 2.39 and 2 at 2.42 Å) [NaO₆ octahedron, angles 81 to 99°]. H1 has 2 O at 1.20 Å (180° apart). H2 has 1 O at 1.01 Å, and faces 1 O at 1.54 Å (O–H···O 177°). Se has 3 O (1 at 1.64, 1 at 1.69 and 1 at 1.76 Å) [SeO₃ trigonal pyramid]. O1 has 1 H at 1.54 Å on another atom, 1 Se at 1.64 Å and 1 Na at 2.42 Å. O2 has 1 H at 1.20 Å, 1 Se at 1.69 Å and 1 Na at 2.39 Å. O3 has 1 H at 1.01 Å, 1 Se at 1.76 Å and 1 Na at 2.38 Å.", "Formation energy: −1.062 eV per atom, from bcc Na (space group Im-3m), H₂ molecules, trigonal Se (space group P3_121) and O₂ molecules.", "Magnetism: no moments.", "r²SCAN had relaxed the crystal to 11.96 Å³ per atom.", "Band gap (r²SCAN0): 7.01 eV, indirect, from the zone-boundary point k = (0, 0.5, 0.5) to a point near k = (0.5, 0.22, 0). The least direct gap is 7.17 eV, at a point near k = (0.5, 0.25, 0). On this structure r²SCAN's gap is 4.94 eV, and its least direct gap is 5.08 eV. Here k is in the reciprocal axes of the conventional cell."]}, "run_times": {"this_calculation": ["The learned potential PET-MAD, first guess at the structure, which DFT may not use (24 atoms): 14 s on 4 vCPUs (AMD EPYC).", "r²SCAN single point, 2 runs (24 atoms): 6 s (12 k-points) and 12 s (36 k-points, spin-polarised) on 4 vCPUs (AMD EPYC).", "r²SCAN single point, 2 runs (24 atoms): 6 s (128 k-points) and 11 s (144 k-points) on 16 vCPUs.", "r²SCAN relaxation (24 atoms, 36 k-points, 7 steps): 19 s on 16 vCPUs (Intel Xeon).", "r²SCAN0 relaxation (24 atoms, 12 k-points, 8 steps): 38 s on 16 vCPUs (AMD EPYC).", "r²SCAN single point with band energies, 2 runs (24 atoms, 36 k-points): 5 s (bands at 25 k-points) and 18 s (bands at 94 k-points) on 16 vCPUs.", "r²SCAN0 single point with band energies (24 atoms, 24 k-points, bands at 3 k-points): 45 s on 16 vCPUs (Intel Xeon).", "Together these used 40 vCPU-minutes."]}}